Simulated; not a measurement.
{"formula": "Ge3Te2Se", "space_group": "Pmmn", "property": "relaxed structure and formation energy", "method": {"name": "r²SCAN+rVV10", "program": "dft", "known_error": "On compounds with a large volume per atom in our tests, it missed measured formation enthalpies by 0.06 eV per atom and volumes by 1.7% on average. Its competing phases and elements may have used any of our builds. Put on one zero, their energies agreed within 0.13 meV per atom in nine of ten, but about one magnetic run in fifty ended in another state."}, "notes": ["A learned potential took the relaxation's first steps, and DFT finished it. No distortion of lower symmetry was looked for, except any that an order of spins or orbitals brings, so the crystal may be unstable against one.", "The values with spin–orbit coupling rest on a further run, with no atom moved. All the others leave it out.", "The hull is built from a list of measured and predicted phases of these elements, in the same method. Most of those were relaxed by a learned potential and then loosely by DFT, which in a few left the potential's cell as it was.", "A label such as Ge1 counts that element's sites, in the structure's order.", "The formation energy is relative to diamond Ge, trigonal Te and trigonal Se."], "caution": "Some of these results are doubtful; see the notes after them.", "structure": {"origin_choice": 2, "cell": {"a": 4.131, "b": 12.363, "c": 5.924}, "sites": [["Ge", "2a", 0.25, 0.25, 0.2022], ["Ge", "4e", 0.25, 0.5897, 0.236], ["Te", "4e", 0.25, 0.5792, 0.7482], ["Se", "2a", 0.25, 0.25, 0.7727]], "relaxed_in": "r²SCAN+rVV10", "before_relaxation": {"source": "a calculated one from the Alexandria database", "space_group": "Pmmn", "origin_choice": 2, "cell": {"a": 4.176, "b": 12.508, "c": 6.003}, "sites": [["Ge", "2a", 0.25, 0.25, 0.2011], ["Ge", "4e", 0.25, 0.5906, 0.2317], ["Te", "4e", 0.25, 0.5793, 0.7478], ["Se", "2a", 0.25, 0.25, 0.7709]]}}, "values": {"formation_energy_eV_per_atom": -0.06, "energy_above_hull_meV_per_atom": 67, "cohesive_energy_eV_per_atom": 3.38, "band_gap_eV": 0.29, "gap_is_direct": false, "least_direct_gap_eV": 0.32, "density_g_per_cm3": 6.06, "volume_Å3_per_atom": 25.21, "magnetic_order": "none", "formation_energy_with_spin_orbit_eV_per_atom": -0.054, "band_gap_with_spin_orbit_eV": 0.2, "least_direct_gap_with_spin_orbit_eV": 0.25, "dimensions_of_bonding": 3, "is_polar": false, "nearest_neighbours_Å": {"Ge–Se": 2.54, "Ge–Te": 2.89}, "neighbours": {"Ge1": "1 Se at 2.54 Å and 4 Te at 2.97 Å [GeSeTe₄ square pyramid]", "Ge2": "2 Se at 2.86 Å and 4 Te (1 at 2.89, 2 at 2.94 and 1 at 3.04 Å) [GeSe₂Te₄ octahedron, angles 86 to 93°]", "Te": "6 Ge at 2.89 to 3.04 Å", "Se": "5 Ge (1 at 2.54 and 4 at 2.86 Å)"}, "shortest_distances_of_other_pairs_Å": {"Ge–Ge": 3.86}, "lowest_mixture_of_other_formulas": [{"formula": "GeTe", "space_group": "R-3m", "share_of_atoms": 0.667, "formation_energy_eV_per_atom": -0.069, "structure_is_from": "Alexandria"}, {"formula": "GeSe", "space_group": "R-3m", "share_of_atoms": 0.333, "formation_energy_eV_per_atom": -0.242, "structure_is_from": "Alexandria"}], "energy_above_that_mixture_meV_per_atom": 67}, "notes_on_the_results": {"notes": ["With a gap as narrow as this crystal's, r²SCAN+rVV10 can put the wrong valley lowest, as it does in Ge.", "Through its 4 Te and 1 Se, Ge1 shares edges with 8 Ge, and corners with 8 Ge (Ge–Te–Ge 94 to 172°). Through its 4 Te and 2 Se, Ge2 shares edges with 10 Ge, and corners with 8 Ge (Ge–Te/Se–Ge 94 to 178°).", "Another structure of this formula, one from OQMD in space group P3m1, lies 22 meV per atom below the crystal. That structure has a formation energy of −0.082 eV per atom and 25.8 Å³ per atom, and is listed with 6 atoms in its primitive cell. On its own mesh of k-points, that structure's gap is 0.8 eV in r²SCAN+rVV10 (a full calculation, which looks between those k-points, may find it up to 1 eV narrower, or closed).", "The GeSe in the mixture lies 29 meV per atom below a measured form, which is in space group Pnma (COD 1528768).", "No moments survive from a start with parallel spins.", "The band gap is indirect, from a point near k = (0, 0.11, 0) to a point near k = (0.48, 0.02, 0.5). The least direct gap lies at a point near k = (0.47, 0, 0.5). Here k is in the reciprocal axes of the conventional cell.", "Spin–orbit coupling changes the gap by at most a third, and on average narrows the direct gaps by under a third of the least one, so the bands are taken not to be inverted by it.", "In r²SCAN+rVV10, a gap as narrow as this crystal's is often half the real one, or less."]}, "run_times": {"relaxation_and_ground_state": ["The learned potential PET-MAD, first guess at the structure, which DFT may not use (12 atoms): 10 s on 4 vCPUs (Intel Xeon).", "r²SCAN+rVV10 single point, 2 runs (12 atoms): 9 s (40 k-points) and 22 s (32 k-points, spin-polarised) on 4 vCPUs (AMD EPYC).", "r²SCAN+rVV10 relaxation, 3 runs (12 atoms): from 6 s (64 k-points, 2 steps) to 20 s (150 k-points, 7 steps) on 16 vCPUs (AMD EPYC), summing to 42 s.", "r²SCAN+rVV10 single point with band energies, 3 runs (12 atoms, 72 k-points): from 11 s (bands at 110 k-points) to 20 s (bands at 45 k-points) on 16 vCPUs (AMD EPYC), summing to 42 s.", "r²SCAN+rVV10 single point with band energies (12 atoms, 72 k-points, bands at 15 k-points): 13 s on 4 vCPUs (AMD EPYC).", "r²SCAN+rVV10+SOC single point with band energies, 2 runs (12 atoms, 40 k-points): 27 s (bands at 16 k-points) and 28 s (with a search for the band edges over many further k-points) on 16 vCPUs (AMD EPYC).", "Together these used 41 vCPU-minutes."]}}